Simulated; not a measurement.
{"formula": "Ba3Ga2SnGe", "space_group": "Imm2", "property": "orbital make-up of the electronic states", "method": {"name": "r²SCAN, with Löwdin's projections of the states", "program": "our DFT code", "known_error": "In our tests on 61 crystals, our DFT code and VASP agreed within 0.05 eV on a centre and 1 point on a share nine times in ten, but another choice of orbitals often changes a share by 10 to 60% of itself, and typically moves a centre by 0.1 eV, or by 0.3 for an early metal's d and 0.7 for a metal's p."}, "notes": ["Our DFT code projects the states on free atoms' orbitals, made orthogonal by Löwdin's method, and our own script averages over energy, so counts and shares are approximate.", "A shell's centre is the mean energy of the middle 80% of its filled states, over all its element's atoms, and its marks are the means around their 10% and 90% points. Its count includes its share of the bonds, so a formally empty shell has one too.", "Energies are from the Fermi level, and states are counted down to −17 eV. A shell may have gaps between its marks, so its centre is a mean and needn't be a level. Weight in a distant band can pull a mark far out, and the centre too.", "Densities of states are of both spins, and are converged to about 5%, except beside narrow peaks and in dips. Those at the Fermi level are averaged over about 0.1 eV, so beside a steep edge they take in its tail.", "The rest of the states lies in shells that aren't named, such as most elements' outer s, or in no orbital, as between the atoms. Most metals' empty p shells aren't projected on, so their neighbours' counts and shares take in part of that weight.", "The empty d shell of Ba is projected on for the shares, and not for the counts.", "The d shell of Ba is wide enough to take in part of the neighbours' states, so its weight at the Fermi level can be too high.", "These states are calculated without spin–orbit coupling, which would split Ba 5p and Sn 5p."], "values": {"filled_shells": {"Ba 5p": {"electrons_per_atom": 6.0, "centre_eV": -14.05, "lower_mark_eV": -14.4, "upper_mark_eV": -13.6}, "Ga 4s": {"electrons_per_atom": 1.2, "centre_eV": -6.47, "lower_mark_eV": -8.9, "upper_mark_eV": -3.4}, "Ga 4p": {"electrons_per_atom": 2.5, "centre_eV": -2.56, "lower_mark_eV": -8.4, "upper_mark_eV": -0.5}, "Sn 5s": {"electrons_per_atom": 1.5, "centre_eV": -7.11, "lower_mark_eV": -8.5, "upper_mark_eV": -4.0}, "Sn 5p": {"electrons_per_atom": 3.6, "centre_eV": -1.76, "lower_mark_eV": -5.4, "upper_mark_eV": -0.7}, "Ge 4s": {"electrons_per_atom": 1.5, "centre_eV": -7.98, "lower_mark_eV": -9.0, "upper_mark_eV": -4.7}, "Ge 4p": {"electrons_per_atom": 3.6, "centre_eV": -1.72, "lower_mark_eV": -4.9, "upper_mark_eV": -0.7}}, "states_at_the_fermi_level_per_eV_per_atom": 0.32, "mean_states_per_eV_per_atom_in_ranges_from_the_fermi_level": {"−1.5 to 0 eV": 0.64, "−0.3 to 0 eV": 0.29, "0 to 0.3 eV": 0.32, "0 to 1.5 eV": 0.57}, "shares_at_the_fermi_level_percent": {"Ba 5d": 60, "Ga 4p": 19, "Ge 4p": 7, "Sn 5p": 6, "Ga 4s": 3, "the rest": 5}, "states_at_the_fermi_level_per_eV_per_atom_of_its_element": {"Ba 5d": 0.45, "Ga 4s": 0.035, "Ga 4p": 0.21, "Sn 5s": 0.005, "Sn 5p": 0.14, "Ge 4s": 0.007, "Ge 4p": 0.15}}, "structure": {"cell": {"a": 4.464, "b": 5.16, "c": 20.165}, "sites": [["Ba", "2a", 0, 0, 0], ["Ba", "2a", 0, 0, 0.3633], ["Ba", "2b", 0, 0.5, 0.6758], ["Ga", "2b", 0, 0.5, 0.1144], ["Ga", "2b", 0, 0.5, 0.236], ["Sn", "2a", 0, 0, 0.8127], ["Ge", "2a", 0, 0, 0.5446]], "relaxed_in": "r²SCAN", "starting_structure": "a calculated one from the Open Quantum Materials Database"}, "ground_state": {"method": "r²SCAN", "program": "our DFT code", "energy_above_hull_meV_per_atom": 9, "magnetic_order": "none"}, "notes_on_the_results": {"notes": ["Within 1.5 eV of the Fermi level the density of states, per eV and atom and averaged over about 0.1 eV, is highest (1.10) at −1.10 eV. It stays above half of that from −2.18 to −0.63 eV, which reaches beyond those 1.5 eV. Within 1.5 eV of the Fermi level it is lowest (0.26) at −0.25 eV."]}, "run_times": {"this_property": ["Our DFT code, r²SCAN single point with density of states, 2 runs (7 atoms, 8×8×8 k-mesh, 15×15×15 k-mesh for the density of states): 83 to 97 s each on 16 vCPUs (AMD EPYC).", "Of these, the runs added for the analysis of the shells (methods run: r²SCAN) used 22 vCPU-minutes.", "Of these, the runs added for the analysis of the Fermi level (methods run: r²SCAN) used 26 vCPU-minutes.", "A calculation may also rest on runs that weren't added for it."]}}